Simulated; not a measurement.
{"formula": "Mg2HgCdSe4", "space_group": "I-42m", "property": "point defect", "of": {"defect": "Se vacancy"}, "method": {"name": "DD-RSH-CAM supercell at one k-point, with the atoms held where r²SCAN+rVV10 left them after a search in PBEsol, and corrected for its size", "program": "VASP 6.6.1, with our DFT code for the band gap and the permittivities, and pydefect 0.10.1 for the correction", "known_error": "Seven anion vacancies' levels were 0.2 eV from measured ones on average."}, "notes": ["Charges from +2 to 0 were calculated, in a supercell of 48 atoms whose images lie 11.3 Å apart. There, at one mean-value k-point, away from Γ, VASP relaxed eight defect structures with PBEsol, and then, with r²SCAN+rVV10, the best at each charge that the defect held. A relaxation stops, often at its first step in the second functional, once it is predicted to gain under 4 meV more in the first or 8 meV in the second, and that gain is counted. One that runs out of steps may have up to 50 meV left. The size correction (after Kumagai and Oba) uses a static permittivity of 9.5 to 10.3 by axis.", "VASP then ran DD-RSH-CAM on four of the defect's structures and on the perfect cell, with the atoms held. Those are the states that were stable in r²SCAN or might become so, and the hybrid hasn't tested any other charge. The valence-band top is the perfect cell's highest level, moved by r²SCAN's step from its k-point to the true top, and the gap of 2.6 eV is DD-RSH-CAM's by our DFT code. These values leave out spin–orbit coupling, which narrows the ground state's gap by 0.11 eV. DD-RSH-CAM's share of exact exchange falls from 100% at short range to 17% at long range, which is the inverse of the crystal's electronic permittivity, and is half way between at 0.4 Å.", "Only the nearest neighbours are listed, so longer bonds may be left out.", "The remaining notes are on the crystal's structure and ground state.", "The gap in r²SCAN+rVV10 is typically 20 to 30% too narrow, by our tests.", "With spin–orbit coupling a gap in r²SCAN+rVV10 is usually too narrow, so it needn't be nearer the real one than the gap without."], "caution": "Some of these results are doubtful; see the notes after them.", "structure": {"cell": {"a": 6.047, "c": 11.946}, "sites": [["Mg", "4d", 0, 0.5, 0.25], ["Hg", "2a", 0, 0, 0], ["Cd", "2b", 0, 0, 0.5], ["Se", "8i", 0.2481, 0.2481, 0.3686]], "relaxed_in": "r²SCAN+rVV10", "starting_structure": "a calculated one from the Alexandria database"}, "values": {"host_band_gap_eV": 2.58, "stable_charges": [2, 0], "further_charges_may_be_stable": true, "transition_levels": [{"charges": "+2/0", "above_valence_band_eV": 1.59, "below_conduction_band_eV": 0.99}]}, "ground_state": {"method": "r²SCAN+rVV10", "program": "our DFT code", "energy_above_hull_meV_per_atom": 26, "magnetic_order": "none"}, "notes_on_the_results": {"notes": ["As the Fermi level rises through the gap, the defect's charge goes from +2 to 0. (+2/0) lies 1.59 eV above the valence-band top and 0.99 eV below the conduction-band bottom. It takes more than one electron at once (negative U), and there the charge +1 lies 0.49 eV higher. No negative state was found to be stable in the gap.", "Counting from the valence-band top, the study from r²SCAN+rVV10's energies, in HSE06's gap of 2.0 eV, has (+2/0) at 0.91 eV. That puts (+2/0) 1.07 eV below HSE06's conduction-band bottom.", "At a charge of +2, its 2 nearest Mg (at first 2.56 Å away) move about 0.6 Å outwards, its nearest Cd (at first 2.64 Å away) moves about 0.6 Å outwards, and its nearest Hg (at first 2.67 Å away) moves about 0.65 Å outwards. At a charge of 0, one Hg atom nearby moves 1.3 Å towards the site, and then has 1 Cd at 2.97 Å, 3 Se at 3.01 to 3.06 Å and 2 Mg at 3.39 Å.", "No run was made at a negative charge, since the search stops where PBEsol shows no level of the defect's own for more electrons, so such a state isn't ruled out."]}, "run_times": {"this_property": ["Our DFT code, r²SCAN DFPT permittivity and Born charges with their ground state (8 atoms, 75 k-points, 7×7×7 k-mesh for the density and further k-points of its own for the field's response): 2.1 min on 4 vCPUs (Intel Xeon 6975P-C).", "Our DFT code, RPA@r²SCAN dielectric matrix at one q-point with its ground state (8 atoms, 4 k-points, 911 empty bands, 150 eV screening cutoff): 22 s on 16 vCPUs (AMD EPYC).", "Our DFT code, DD-RSH-CAM single point (8 atoms, 75 k-points): 65 s on 16 vCPUs (AMD EPYC).", "Our DFT code, DD-RSH-CAM's screened stand-in single point with band energies (8 atoms, 75 k-points, bands at 1 k-point): 64 s on 16 vCPUs (AMD EPYC).", "Our DFT code, r²SCAN single point, 2 runs (8 atoms): 9 s (75 k-points) and 14 s (200 k-points) on 4 vCPUs (AMD EPYC).", "Our DFT code, r²SCAN single point with band energies, 2 runs (8 atoms, 75 k-points): 8 s (bands at 3 k-points) and 26 s (bands at 49 k-points) on 4 vCPUs (AMD EPYC).", "Our DFT code, HSE06 single point with band energies (8 atoms, 75 k-points, bands at 1 k-point): 48 s on 16 vCPUs (AMD EPYC).", "Our DFT code, r²SCAN single point with band energies (8 atoms, 5×5×5 k-mesh, bands at 4 k-points): 7 s on 4 vCPUs (Intel Xeon 6975P-C).", "Our DFT code, r²SCAN DFPT Γ-point phonons, permittivity and Born charges with their ground state (8 atoms, 75 k-points, 7×7×7 k-mesh for the density and further k-points of its own for the field's response): 2.9 min on 4 vCPUs (Intel Xeon Platinum 8488C).", "pydefect, finite-size charge corrections, 13 runs: 2 to 3 s each on 4 vCPUs, summing to 31 s.", "Its runs, timed or not, include those on the perfect crystal, and the semilocal search for the defect's structures."]}}